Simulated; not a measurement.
{"formula": "RbSrNpBr6", "space_group": "P-31c", "property": "magnetic ground state among collinear orders", "method": {"name": "r²SCAN+rVV10", "program": "dft", "known_error": "On compounds of Ce, Yb and the actinides in our tests, it told rightly whether a magnet has a net moment or is an antiferromagnet in 29 of 41, and gave moments to 30 of 43 that have no magnetic order."}, "notes": ["The moments are spins alone, and a site's is that within a sphere whose radius is about 0.4 of its atom's shortest bond.", "The values with spin–orbit coupling rest on a further run, with no atom moved and the spins started along c. All the others leave it out. A small change in an actinide's spin doesn't show that the coupling matters little.", "A partly filled 5f shell has several states in r²SCAN, and a calculation can end in one that is up to 0.1 eV per atom above the lowest, with another gap and another ranking of the magnetic orders.", "The moments on neptunium are the spins alone, without the orbital moment, which opposes the spin and is usually as large or larger. The real moments on neptunium, and their order, may be quite different, or they may vanish.", "r²SCAN puts the filled 5f levels of neptunium too high and the empty ones too low, so the real gap may be much wider than r²SCAN's, as it was by 1.5 to 2 eV in our tests of three dioxides.", "With spin–orbit coupling a gap in r²SCAN+rVV10 is usually too narrow, so it needn't be nearer the real one than the gap without."], "caution": "Some of these results are doubtful; see the notes after them.", "structure": {"cell": {"a": 7.772, "c": 13.752}, "sites": [["Rb", "2b", 0, 0, 0], ["Sr", "2c", "1/3", "2/3", 0.25], ["Np", "2d", "2/3", "1/3", 0.25], ["Br", "12i", 0.0132, 0.3775, 0.6292]], "relaxed_in": "r²SCAN+rVV10", "starting_structure": "a calculated one from the Alexandria database"}, "values": {"magnetic_order": "ferromagnetic", "kind_of_order_is_decided_in_this_method": false, "net_moment_μB_per_formula_unit": 4.0, "magnetisation_T": 0.13, "site_moments_μB": {"Np": 3.76}, "with_spin_orbit": {"sizes_of_spin_moments_μB": {"Np": 3.64}, "net_spin_moment_μB_per_formula_unit": 3.88}, "without_it_on_the_same_k_points": {"sizes_of_spin_moments_μB": {"Np": 3.76}, "net_spin_moment_μB_per_formula_unit": 4.0}, "list_of_orders_from_another_structure_or_filling": [{"order": "parallel spins", "energy_meV_per_magnetic_atom": 0}, {"order": "spins opposed in half of the Np–Np pairs at 7.74 Å and none at 8.21 Å", "energy_meV_per_magnetic_atom": 0.4}, {"order": "spins opposed in all of the Np–Np pairs at 7.74 Å and all at 8.21 Å", "energy_meV_per_magnetic_atom": 0.6}, {"order": "spins opposed in all of the Np–Np pairs at 7.74 Å and none at 8.21 Å", "energy_meV_per_magnetic_atom": 0.7}]}, "ground_state": {"method": "r²SCAN+rVV10", "program": "dft", "energy_above_hull_meV_per_atom": 70}, "notes_on_the_results": {"notes": ["By their coarse meshes of k-points, the list's energies can be several meV off.", "The runs in the list of orders had another structure, spin state or filling of the orbitals than the ground state, so their energies don't measure the coupling of its spins.", "The magnetic order is undecided, since the lowest states are too close to rank with confidence. One of them has opposed spins and no net moment, and the values are for another. The spins lie 7.7 Å or more apart and hardly couple, so they would be paramagnetic at all but the lowest temperatures.", "This is the lowest state found from 19 collinear starts. The list's distances and energies, per Np, are from rougher runs with fewer k-points, on one structure close to the final one. With the two compared states relaxed and with the full k-points, the best other state lies within 0.1 meV per Np of it. The list leaves out further states, from +1.4 up.", "Parallel spins gain 608 meV per Np on leaving the crystal's symmetry, under which the electrons share a degenerate level's orbitals equally. That comes from filling some of those orbitals rather than others, together with the distortion, and mostly from the filling if the atoms hardly move.", "Spin–orbit coupling, which the search of orders leaves out, splits an f shell's levels by itself, so the real crystal may gain nothing by distorting.", "A distortion to a lower symmetry strains the crystal by up to 0.8% and shifts atoms by up to 0.03 Å, which is averaged out in the structure that is given."]}}